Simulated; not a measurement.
{"formula": "Ca2LaTaO6", "space_group": "Pc", "property": "lattice thermal conductivity", "of": {"temperature_K": 300}, "method": {"name": "the phonons' Boltzmann equation with three-phonon, four-phonon and isotope scattering, and wave-like tunnelling between branches, on forces from r²SCAN", "program": "The DFT code, phono3py 4.13 and FourPhonon 1.3, with our own scripts for the force constants", "known_error": "In our test of r²SCAN near 300 K on 7 crystals with such strongly damped phonons, it was typically a factor of 1.4 from the measured value, and mostly too low."}, "notes": ["The crystal is taken as perfectly ordered, and any mixing of its elements on one kind of site, as in a solid solution, would usually lower the conductivity, and greatly if their masses differ widely.", "The conductivity is a mean over directions, for the perfect lattice as it is at 0 K, whether or not that survives to this temperature.", "The force constants were fitted to the forces in 142 randomly displaced supercells, with Born charges found by perturbation theory with r²SCAN.", "The strongest bonds set the cubic forces' share, which says little of a loosely held atom.", "The carriers' medians are weighted by the heat that each mode carries, and that of the free path needn't be the product of the other two. These medians follow whichever modes still carry the heat, so more scattering can raise them.", "Branches are counted from the lowest at each wavevector.", "The phonons' mesh has 315 wavevectors, and a listed mode's share of the heat is that of all its equivalent wavevectors together. The modes nearest Γ also stand for the longer waves that the mesh misses, so their shares, and those of the lowest frequencies, depend on the mesh. The four-phonon rates are sampled at random, so the lifetime and share of a mode that is scattered mostly that way can be far off.", "Tunnelling between branches is in the conductivity, and is left out of the shares of the heat and of the medians.", "An element's sites are numbered in the order in which the structure lists them.", "Wavevectors q are in the reciprocal axes of the conventional cell.", "The values leave out spin–orbit coupling.", "The remaining notes are on the crystal's structure and ground state.", "In a wide-gap oxide of Ti, V, Nb, Ta, Mo or W, the gap in r²SCAN is typically 0 to 15% below the measured edge of absorption, by our tests."], "caution": "Some of these results are doubtful; see the notes after them.", "structure": {"cell": {"a": 5.661, "b": 5.901, "c": 9.926, "beta": 124.64}, "sites": [["Ca", "2a", 0, 0.1954, 0], ["Ca", "2a", 0.2287, 0.2478, 0.7458], ["La", "2a", 0.4611, 0.3029, 0.4909], ["Ta", "2a", 0.7268, 0.2476, 0.2435], ["O", "2a", 0.0669, 0.068, 0.2984], ["O", "2a", 0.3899, 0.4278, 0.1931], ["O", "2a", 0.4829, 0.0307, 0.6759], ["O", "2a", 0.6167, 0.2979, 0.0162], ["O", "2a", 0.8459, 0.1951, 0.4742], ["O", "2a", 0.9691, 0.4708, 0.8132]], "relaxed_in": "r²SCAN", "starting_structure": "a calculated one from the Materials Project"}, "values": {"conductivity_W_per_m_K": 1.7, "conductivity_by_axis_W_per_m_K": {"a": 1.8, "b": 1.6, "c": 1.8}, "isotopically_pure_conductivity_W_per_m_K": 1.7, "conductivity_in_100_nm_grains_W_per_m_K": 1.4, "conductivity_by_axis_within_one_100_nm_grain_W_per_m_K": {"a": 1.5, "b": 1.4, "c": 1.5}, "frequency_below_which_heat_is_carried_in_100_nm_grains_cm-1": {"50%": 49, "90%": 284}, "percent_of_heat_by_the_lowest_three_branches_in_100_nm_grains": 69, "lattice_thermal_diffusivity_mm2_per_s": 0.71, "isochoric_heat_capacity_MJ_per_m3_K": 2.45, "heat_carriers": {"median_free_path_nm": 25, "median_speed_km_per_s": 3.0, "median_lifetime_ps": 8.1, "percent_of_heat_capacity_that_carries_half_the_heat": 0.25}, "frequency_below_which_heat_is_carried_cm-1": {"50%": 48, "90%": 241}, "percent_of_heat_by_frequency_cm-1": {"0 to 50": 63, "50 to 100": 18, "100 to 150": 4, "150 to 200": 3, "200 to 250": 3, "250 to 300": 3, "300 to 350": 2, "over 350": 4}, "percent_of_heat_by_branch": {"1": 26, "2": 26, "3": 25, "4": 1, "5": 1, "6": 1, "7 to 60": 19}, "modes_that_carry_the_most_heat": [{"branch": 3, "at": "q = (0, 0, 1/5)", "equivalent_wavevectors": 2, "frequency_cm-1": 48, "speed_km_per_s": 5.5, "lifetime_ps": 13, "percent_of_heat": 5.4}, {"branch": 3, "at": "q = (1/9, 0, 0)", "equivalent_wavevectors": 2, "frequency_cm-1": 48, "speed_km_per_s": 5.6, "lifetime_ps": 10, "percent_of_heat": 4.6}, {"branch": 3, "at": "q = (1/9, 0, −1/5)", "equivalent_wavevectors": 2, "frequency_cm-1": 45, "speed_km_per_s": 5.7, "lifetime_ps": 9.8, "percent_of_heat": 4.3}, {"branch": 3, "at": "q = (0, 1/7, 0)", "equivalent_wavevectors": 2, "frequency_cm-1": 49, "speed_km_per_s": 5.7, "lifetime_ps": 8.2, "percent_of_heat": 4.3}, {"branch": 1, "at": "q = (0, 1/7, 0)", "equivalent_wavevectors": 2, "frequency_cm-1": 26, "speed_km_per_s": 3.0, "lifetime_ps": 24, "percent_of_heat": 3.8}, {"branch": 1, "at": "q = (1/9, 0, −1/5)", "equivalent_wavevectors": 2, "frequency_cm-1": 23, "speed_km_per_s": 3.0, "lifetime_ps": 28, "percent_of_heat": 3.5}, {"branch": 1, "at": "q = (1/9, 0, 0)", "equivalent_wavevectors": 2, "frequency_cm-1": 25, "speed_km_per_s": 3.0, "lifetime_ps": 24, "percent_of_heat": 3.1}, {"branch": 1, "at": "q = (0, 0, 1/5)", "equivalent_wavevectors": 2, "frequency_cm-1": 25, "speed_km_per_s": 3.2, "lifetime_ps": 21, "percent_of_heat": 3.0}], "heat_capacity_weighted_anharmonic_linewidth_percent_of_frequency": 4.7, "cubic_forces_at_classical_thermal_displacements_percent_of_harmonic": 15, "four_phonon_percent_of_heat_carrying_phonons_scattering": 21, "tunnelling_percent_of_conductivity": 32}, "ground_state": {"method": "r²SCAN", "program": "dft", "energy_above_hull_meV_per_atom": 0, "magnetic_order": "none"}, "notes_on_the_results": {"notes": ["The conductivity would be 22% higher without four-phonon scattering, and unchanged in the relaxation-time approximation.", "Our own correction for the longest sound waves, which phono3py's mesh samples poorly, gives 16% of the conductivity.", "The grains' walls are taken to scatter every phonon. The conductivity in grains includes 0.56 W/(m K) of tunnelling, which was calculated again with the walls' scattering added to the modes' widths. The values by axis within one grain include tunnelling.", "Tunnelling isn't calculated again for the mean values without four-phonon scattering and with one isotope of each element, but is held at 0.56 W/(m K).", "By the fitted force constants, the lowest optical mode at Γ is 71 cm⁻¹, moving the atoms mostly along a, with 44% of its kinetic energy on Ta, 35% on La and 17% on O; and the lowest mode of the waves that double the cell, at q = (1/2, 1/2, 1/2), is 57 cm⁻¹, with 37% of its kinetic energy on La, 24% on Ta, 22% on O and 18% on Ca (14% on Ca1). A mode can be low because its atoms are heavy, so these shares needn't show which atom is held most loosely.", "At 300 K its phonons are strongly damped. Heat then also shifts their frequencies, which is left out, and can change the value by a third or more.", "A separate calculation of its harmonic spectrum, by frozen waves, found no imaginary mode at its own wavevectors."]}, "run_times": {"this_property": ["Drawing of randomly displaced supercells: 3 s on 4 vCPUs (AMD EPYC).", "r²SCAN single point, 144 runs: from 8 s (60 atoms, 6 k-points) to 30 s (80 atoms, 2×2×2 k-mesh) on 16 vCPUs, summing to 37 min.", "r²SCAN single point, 2 runs (60 atoms, 4 k-points): 20 s each on 4 vCPUs (AMD EPYC).", "r²SCAN DFPT permittivity and Born charges with their ground state (20 atoms, 36 k-points, further k-points of its own for the field's response): 59 s on 4 vCPUs (Intel Xeon Platinum 8124M).", "phono3py and FourPhonon, phonon Boltzmann transport with three-phonon scattering and randomly sampled four-phonon processes, after a fit of force constants to given forces (20 atoms, 315 three-phonon q-points): 14 min on 16 vCPUs (Intel Xeon).", "Together these used 14 vCPU-hours."]}}